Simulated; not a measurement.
{"formula": "LaMg11Cu", "space_group": "C2/m", "property": "orbital make-up of the electronic states", "method": {"name": "r²SCAN, with Löwdin's projections of the states", "program": "our DFT code", "known_error": "In our tests on 61 crystals, our DFT code and VASP agreed within 0.05 eV on a centre and 1 point on a share nine times in ten, but another choice of orbitals often changes a share by 10 to 60% of itself, and typically moves a centre by 0.1 eV, or by 0.3 for an early metal's d and 0.7 for a metal's p."}, "notes": ["Our DFT code projects the states on free atoms' orbitals, made orthogonal by Löwdin's method, and our own script averages over energy, so counts and shares are approximate.", "A shell's centre is the mean energy of the middle 80% of its filled states, over all its element's atoms, and its marks are the means around their 10% and 90% points. Its count includes its share of the bonds, so a formally empty shell has one too.", "Energies are from the Fermi level, and states are counted down to −12 eV, or −17 for La 5d. A shell may have gaps between its marks, so its centre is a mean and needn't be a level. Weight in a distant band can pull a mark far out, and the centre too.", "Densities of states are of both spins, and are converged to about 5%, except beside narrow peaks and in dips. Those at the Fermi level are averaged over about 0.1 eV, so beside a steep edge they take in its tail.", "The d shell of La is wide enough to take in part of the neighbours' states, so its weight in the filled states and at the Fermi level can be too high.", "The f shell of La is empty in the free atom, so its count is mixed in from other states, and its weight in the filled states and at the Fermi level depends much on the projection."], "caution": "Some of these results are doubtful; see the notes after them.", "structure": {"cell": {"a": 5.694, "b": 14.446, "c": 7.679, "beta": 110.38}, "sites": [["La", "2a", 0, 0, 0], ["Mg", "2c", 0, 0, 0.5], ["Mg", "4e", 0.25, 0.25, 0], ["Mg", "8j", 0.0977, 0.3961, 0.2233], ["Mg", "8j", 0.1833, 0.1717, 0.3593], ["Cu", "2d", 0, 0.5, 0.5]], "relaxed_in": "r²SCAN", "starting_structure": "a calculated one from the Alexandria database"}, "values": {"filled_shells": {"La 5d": {"electrons_per_atom": 3.2, "centre_eV": -1.22, "lower_mark_eV": -3.5, "upper_mark_eV": -0.2}, "La 4f": {"electrons_per_atom": 0.1, "centre_eV": -0.91, "lower_mark_eV": -2.8, "upper_mark_eV": -0.1}, "Cu 3d": {"electrons_per_atom": 9.9, "centre_eV": -2.93, "lower_mark_eV": -3.3, "upper_mark_eV": -2.4}}, "states_at_the_fermi_level_per_eV_per_atom": 0.38, "mean_states_per_eV_per_atom_in_ranges_from_the_fermi_level": {"−1.5 to 0 eV": 0.48, "−0.3 to 0 eV": 0.44, "0 to 0.3 eV": 0.37, "0 to 1.5 eV": 0.44}, "shares_at_the_fermi_level_percent": {"La 5d": 26, "La 4f": 2, "Cu 3d": 1, "the rest": 71}, "states_at_the_fermi_level_per_eV_per_atom_of_its_element": {"La 5d": 1.3, "La 4f": 0.086, "Cu 3d": 0.047}}, "ground_state": {"method": "r²SCAN", "program": "our DFT code", "energy_above_hull_meV_per_atom": 19, "magnetic_order": "none"}, "notes_on_the_results": {"notes": ["Within 1.5 eV of the Fermi level the density of states, per eV and atom and averaged over about 0.1 eV, is highest (0.89) at the upper end of that range. Within 1.5 eV of the Fermi level it is lowest (0.31) at +0.65 eV.", "The rest of the states lies in shells that aren't named, such as most elements' outer s, or in no orbital, as between the atoms. At the Fermi level it is so large that the named shells are a poor description. Most metals' empty p shells aren't projected on, so their neighbours' counts and shares take in part of that weight."]}, "run_times": {"this_property": ["Our DFT code, r²SCAN single point with density of states (13 atoms, 245 k-points, 1,521-point k-mesh for the density of states): 48 s on 16 vCPUs (AMD EPYC)."]}}